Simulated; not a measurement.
{"formula": "Sr2NiGa2", "space_group": "C2/m", "property": "electric field gradients and quadrupole couplings", "method": {"name": "r²SCAN", "program": "our DFT code", "known_error": "In our tests on 74 crystals, 83 quadrupole couplings of various elements lay typically 10% from the measured ones, and within 25% four times in five, though small ones can be far off."}, "notes": ["The gradients are for atoms at rest. Vzz is the tensor's principal value of largest size. A coupling is the size of eQVzz/h, for the isotope's tabulated quadrupole moment Q (Stone, IAEA, INDC(NDS)-0833, 2021). A site's number counts its element's sites in the structure's order.", "The gradient at Ni is less sure than the known error says. In our repeats of gradients over 0.3 × 10²¹ V/m² that passed our other checks, our DFT code's and VASP's sizes differed by over a quarter at 17 of 48 sites of Ni and 12 of 44 of Ir, against 4% of all others."], "caution": "Some of these results are doubtful; see the notes after them.", "values": {"sites": {"Sr1": {"Vzz_1e21_V_per_m2": 3.72, "asymmetry": 0.54, "isotope": "87Sr", "quadrupole_coupling_size_MHz": 27.4, "highest_NQR_line_MHz": 4.46}, "Sr2": {"Vzz_1e21_V_per_m2": -3.04, "asymmetry": 0.12, "isotope": "87Sr", "quadrupole_coupling_size_MHz": 22.4, "highest_NQR_line_MHz": 3.74}, "Ni": {"Vzz_1e21_V_per_m2": 0.83, "asymmetry": 0.81, "isotope": "61Ni", "quadrupole_coupling_size_MHz": 3.27, "highest_NQR_line_MHz": 1.8}, "Ga1": {"Vzz_1e21_V_per_m2": 5.27, "asymmetry": 0.72, "Vzz_axis": "at 68° to its shortest bond (to Ni)", "isotope": "69Ga", "quadrupole_coupling_size_MHz": 21.8, "highest_NQR_line_MHz": 11.8}, "Ga2": {"Vzz_1e21_V_per_m2": 6.47, "asymmetry": 0.7, "Vzz_axis": "along b", "isotope": "69Ga", "quadrupole_coupling_size_MHz": 26.8, "highest_NQR_line_MHz": 14.4}}}, "structure": {"cell": {"a": 11.778, "b": 4.286, "c": 11.214, "beta": 117.53}, "sites": [["Sr", "4i", 0.0097, 0, 0.1606], ["Sr", "4i", 0.1907, 0, 0.614], ["Ni", "4i", 0.2987, 0, 0.1599], ["Ga", "4i", 0.2954, 0, 0.9386], ["Ga", "4i", 0.496, 0, 0.6267]], "relaxed_in": "r²SCAN", "starting_structure": "a calculated one from the Alexandria database"}, "ground_state": {"method": "r²SCAN", "program": "our DFT code", "energy_above_hull_meV_per_atom": 75, "magnetic_order": "none"}, "notes_on_the_results": {"notes": ["By Löwdin's projections, Ga1's p orbital along the axis of Vzz holds 0.74 electrons, and the two across it 0.79 each on average; Ga2's p orbital along the axis of Vzz holds 0.71 electrons, and the two across it 0.83 each on average. These counts move charge from anions to cations, so they compare only between sites with like neighbours, and to about 0.03 electron. In our tests an imbalance of under 0.2 electron followed the gradient poorly.", "At Sr1, Sr2 and Ni, a coarser mesh of k-points may change the gradient by up to a quarter, or by 0.04 × 10²¹ V/m² where it is small.", "Where the asymmetry is near 1, Vzz's sign and axis say little."]}, "run_times": {"this_property": ["Our DFT code, r²SCAN single point with electric field gradients, 2 runs (10 atoms): 48 s (972 k-points) and 71 s (1,680 k-points) on 16 vCPUs (AMD EPYC).", "Our DFT code, r²SCAN single point (10 atoms, 450 k-points): 23 s on 16 vCPUs (AMD EPYC).", "Together these used 38 vCPU-minutes."]}}